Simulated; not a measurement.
{"formula": "BaBi2Ta2O9", "space_group": "Cmc2_1", "property": "refractive index and optical absorption", "method": {"name": "r²SCAN by independent particles, moved to HSE06's gap, without excitons, local fields, phonons or spin–orbit coupling", "program": "dft", "known_error": "In our tests on 54 crystals with direct gaps over 1.2 eV, it missed the refractive index measured below the gap by 3% on average, while Abbe numbers were about a quarter too high, and absorption near the edge was often only half the measured."}, "notes": ["If p, d or f levels of Bi form a band edge, spin–orbit coupling mixes them, which can brighten a weak or forbidden transition, though not one that parity forbids, and can shrink the spread between polarisations.", "The onsets share the error of HSE06's gap. In our tests on 25 oxides of early transition metals to which it gave 2 to 4 eV, HSE06 missed the measured gap, mostly an edge of absorption, by 0.4 eV on average, and was usually too wide.", "The remaining notes are on the crystal's structure and ground state.", "The crystal's structure is within 0.1 Å of space group Fmm2."], "values": {"refractive_index_at_long_wavelengths": 2.19, "electronic_permittivity": 4.82, "refractive_index_at_589_nm": 2.26, "refractive_index_at_589_nm_by_polarisation": {"along a": 2.24, "along b": 2.25, "along c": 2.27}, "birefringence_at_long_wavelengths": 0.024, "birefringence_at_589_nm": 0.028, "abbe_number": 27, "onset_of_direct_absorption_at_1_per_μm_eV": 4.72, "onset_above_band_gap_eV": 0.97, "onset_of_direct_absorption_at_10_per_μm_eV": 5.1, "direct_absorption_at_589_nm_per_μm": 0, "efficiency_of_an_ideal_solar_cell_0.5_μm_thick_by_direct_absorption_percent": 0.0}, "structure": {"cell": {"a": 25.301, "b": 5.602, "c": 5.637}, "sites": [["Ba", "4a", 0, 0.2499, 0], ["Bi", "8b", 0.201, 0.2517, 0.1176], ["Ta", "8b", 0.0855, 0.2501, 0.506], ["O", "4a", 0, 0.2491, 0.4933], ["O", "8b", 0.0786, 0.4994, 0.2441], ["O", "8b", 0.0791, 0.0008, 0.244], ["O", "8b", 0.1594, 0.2528, 0.4816], ["O", "8b", 0.25, 0.4988, 0.8089]], "relaxed_in": "r²SCAN", "starting_structure": "a guess, made by putting other elements into another crystal's structure, and relaxing or resizing it with learned potentials"}, "ground_state": {"method": "r²SCAN", "program": "dft", "energy_above_hull_meV_per_atom": 0, "magnetic_order": "none"}, "notes_on_the_results": {"notes": ["Every transition is moved up by 0.97 eV, which makes the least direct gap 3.82 eV, as in HSE06. The band gap in HSE06 is 3.74 eV, and without phonons nothing is absorbed between the two. The calculated cell is nearly 2 copies of a smaller one, whose bands it folds together, so the least direct gap here may be an indirect gap of that smaller cell.", "The transition across r²SCAN's least direct gap, at Γ in this cell's folded zone, is forbidden or nearly so: its Kane energy 2|p|²/m is under 0.01 eV. The first transition at that point whose mean Kane energy is 1 eV or more lies 1.15 eV higher.", "Direct absorption that is under 1 per μm, but can still matter in a thick piece, begins at the least direct gap of 3.82 eV.", "Some polarisation reaches 1 per μm at 4.70 eV, and at 4.95 eV all of them do, a spread of 0.25 eV. By axis, it is first reached at 4.70 eV along a, 4.90 eV along b and 4.95 eV along c.", "Up to 11 eV, the mean ε₂, smoothed by 0.1 eV, has peaks of 8.9 at 6.4 eV and 4.7 at 8.9 eV.", "The remaining notes are on the crystal's structure and ground state.", "Without spin–orbit coupling, a wide gap in r²SCAN of an oxide of Bi is typically within about 10% of the measured edge of absorption."]}, "run_times": {"this_property": ["HSE06 single point with band energies (28 atoms, 36 k-points, bands at 3 k-points): 54 s on 16 vCPUs (AMD EPYC).", "r²SCAN single point with independent-particle optics (28 atoms, 48 k-points, 24-point k-mesh for the optics, 235 bands, k·p interpolation between the k-points): 3.4 min on 4 vCPUs (AMD EPYC).", "r²SCAN single point with independent-particle optics (28 atoms, 48 k-points, 1 k-point for the optics, 75 empty bands): 63 s on 4 vCPUs (AMD EPYC).", "Together these used 32 vCPU-minutes."]}}